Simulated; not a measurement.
{"formula": "Sc8As3Se4", "space_group": "C2/m", "property": "relaxed structure and formation energy", "method": {"name": "r²SCAN", "program": "dft", "known_error": "On compounds other than oxides and halides in our tests, it missed measured formation enthalpies by 0.06 eV per atom and volumes by 1.6% on average. Its competing phases and elements may have used any of our builds. Put on one zero, their energies agreed within 0.13 meV per atom in nine of ten, but about one magnetic run in fifty ended in another state."}, "notes": ["A learned potential took the relaxation's first steps, and DFT finished it. No distortion of lower symmetry was looked for, except any that an order of spins or orbitals brings, so the crystal may be unstable against one.", "The hull is built from a list of measured and predicted phases of these elements, in the same method. Most of those were relaxed by a learned potential and then loosely by DFT, which in a few left the potential's cell as it was.", "In our tests the cohesive energies of 22 transition metals missed by 0.4 eV per atom on average, and a compound carries its elements' errors in proportion.", "The states at the Fermi level are averaged over about 0.1 eV.", "A label such as Sc1 counts that element's sites, in the structure's order.", "The formation energy is relative to hcp Sc (ferromagnetic in r²SCAN, unlike the real metal; the moments lower that metal by about 40 meV per Sc atom), black As (not its usual form) and trigonal Se.", "Our list of phases has no other structure of this formula, so none was compared."], "values": {"formation_energy_eV_per_atom": -1.61, "energy_above_hull_meV_per_atom": 48, "cohesive_energy_eV_per_atom": 5.01, "band_gap_eV": 0.0, "states_at_fermi_level_per_eV_per_atom": 0.46, "unenhanced_sommerfeld_coefficient_mJ_per_K2_per_mol_of_atoms": 1.09, "density_g_per_cm3": 4.71, "volume_Å3_per_atom": 21.18, "magnetic_order": "none", "dimensions_of_bonding": 3, "is_polar": false, "nearest_neighbours_Å": {"Sc–As": 2.65, "Sc–Se": 2.71}, "neighbours": {"Sc1": "3 As (1 at 2.65 and 2 at 2.71 Å) and 3 Se (2 at 2.71 and 1 at 2.77 Å) [ScAs₃Se₃ octahedron]", "Sc2": "2 As at 2.71 Å and 3 Se (2 at 2.71 and 1 at 2.72 Å) [ScAs₂Se₃ square pyramid]", "Sc3": "3 As (1 at 2.68 and 2 at 2.71 Å) and 2 Se at 2.74 Å [ScAs₃Se₂ square pyramid]", "Sc4": "1 As at 2.66 Å and 4 Se (3 at 2.71 and 1 at 2.75 Å) [ScAsSe₄ square pyramid]", "As1": "6 Sc (2 at 2.65, 2 at 2.66 and 2 at 2.68 Å)", "As2": "6 Sc at 2.71 Å", "Se1": "6 Sc (2 at 2.74, 2 at 2.75 and 2 at 2.77 Å)", "Se2 and Se3": "6 Sc at 2.71 to 2.74 Å"}, "shortest_distances_of_other_pairs_Å": {"Sc–Sc": 3.76}, "lowest_mixture_of_other_formulas": [{"formula": "Sc2AsSe", "space_group": "P6_3/mmc", "share_of_atoms": 0.8, "formation_energy_eV_per_atom": -1.767, "structure_is_from": "Alexandria"}, {"formula": "ScSe", "space_group": "P6_3/mmc", "share_of_atoms": 0.133, "formation_energy_eV_per_atom": -1.836, "structure_is_by_analogy": true}, {"formula": "Sc", "share_of_atoms": 0.067}], "energy_above_that_mixture_meV_per_atom": 48}, "structure": {"cell": {"a": 10.821, "b": 10.833, "c": 7.646, "beta": 134.86}, "sites": [["Sc", "4g", 0, 0.2448, 0], ["Sc", "4h", 0, 0.2491, 0.5], ["Sc", "4i", 0.2441, 0, 0.4939], ["Sc", "4i", 0.2461, 0, 0.0001], ["As", "2a", 0, 0, 0], ["As", "4f", 0.25, 0.25, 0.5], ["Se", "2b", 0, 0.5, 0], ["Se", "2d", 0, 0.5, 0.5], ["Se", "4e", 0.25, 0.25, 0]], "relaxed_in": "r²SCAN", "before_relaxation": {"source": "a calculated one from the Alexandria database", "space_group": "C2/m", "cell": {"a": 10.85, "b": 10.864, "c": 7.671, "beta": 134.89}, "sites": [["Sc", "4g", 0, 0.2452, 0], ["Sc", "4h", 0, 0.2491, 0.5], ["Sc", "4i", 0.2443, 0, 0.4942], ["Sc", "4i", 0.2467, 0, 0.0007], ["As", "2a", 0, 0, 0], ["As", "4f", 0.25, 0.25, 0.5], ["Se", "2b", 0, 0.5, 0], ["Se", "2d", 0, 0.5, 0.5], ["Se", "4e", 0.25, 0.25, 0]]}}, "notes_on_the_results": {"notes": ["Through its 1 to 3 As and 2 to 4 Se, each Sc shares edges with 8 to 12 Sc, and corners with 6 to 9 Sc (Sc–As/Se–Sc 89 to 180°).", "The ScSe in the mixture lies 33 meV per atom below a measured form, which is in space group Fm-3m (COD 1537916).", "No lower state came from starting with parallel or opposed spins."]}, "run_times": {"relaxation_and_ground_state": ["The learned potential PET-MAD, first guess at the structure, which DFT may not use (15 atoms): 10 s on 4 vCPUs (Intel Xeon).", "r²SCAN single point (15 atoms, 3×3×3 k-mesh, spin-polarised): 17 s on 4 vCPUs (AMD EPYC).", "r²SCAN single point, 12 runs: from 8 s (15 atoms, 128 k-points, light settings) to 46 s (15 atoms, 5×5×5 k-mesh, spin-polarised, light settings) on 16 vCPUs (AMD EPYC), summing to 4.3 min.", "r²SCAN relaxation (15 atoms, 5×5×5 k-mesh, 5 steps): 18 s on 16 vCPUs (AMD EPYC).", "r²SCAN single point with band energies (15 atoms, 5×5×5 k-mesh, bands at 239 k-points): 22 s on 16 vCPUs (AMD EPYC).", "Together these used 82 vCPU-minutes."]}}